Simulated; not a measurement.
{"title": "Electromigration barriers: the Ca adatom on Al4Ca(101)", "crystal": {"formula": "Al4Ca", "structure": "space group I4/mmm", "space group": "I4/mmm (139)", "r²SCAN conventional cell's edges in Å, and its angles": [4.333, 4.333, 11.192, 90.0, 90.0, 90.0]}, "face": "An ideal cut, bare and relaxed, with no search for a reconstruction or segregation. It has Al outermost. Of this plane's 5 ideal cuts it's the lowest in r²SCAN, at the exact composition. Those cuts are all between whole layers. A face with only part of its top layer wasn't among them, and can be lower.", "method": "Plane-wave PAW DFT, in a periodic slab of 112 atoms, 10.0 Å thick, with its lowest layers held, about 15 Å of vacuum and a dipole correction, at the perfect crystal's lattice at 0 K, with no spin–orbit coupling or zero-point energy. The learned potential PET-MAD proposed the starting structures, and gives none of the values. Structures and vibrations are r²SCAN's, without spin, with 0.25 eV of Gaussian smearing and k-points about 0.21 Å⁻¹ apart. Energies are single points on an interpolated mesh that is twice as fine, extrapolated from 0.15 eV of smearing to none, each with a search for lower electronic and magnetic states at 0.36 Å⁻¹. PBEsol and RPBE take those structures, scaled to their own volumes of the crystal. The smooth cutoff's middle is 360 eV in r²SCAN and 360 eV in the others. In our usual cell, of 70 sites, the defect came too near its own image, so the whole search was repeated in this wider one. The runs below include every cell's, and our tests of size began from the usual cells. The chemical potentials come from a bulk cell of 125 sites. The vibrations of form 2 were run separately, in 6 minutes on an H100, and aren't among its listed runs.", "lab_check": "This method missed its lab check. The main method differed from 11 measured barriers of a metal's own adatom, on faces of Al, Cu, Ir, Rh and W, by 22% on average (9 too high), and gave no value for 1 more. Our limit for passing is 20%. Vacancies, formation energies and compounds' faces are unchecked.", "our_tests": "In r²SCAN, on pure metals, larger slabs moved 47 defects' easiest barriers on average by 5% of their mean size (0.29 eV at most, and 8 by over 10%), their formation energies by 10% (0.22 eV, and 22), and 39 activation energies by 4% (0.28 eV, and 7). Denser k-points moved barriers and activation energies by under 1% on average, and δD's prefactor by up to twofold. Compounds' faces weren't tested so. A search can miss a lower form or route. ", "about": "As this defect travels it carries 1 Ca atom with it. A migration barrier is the highest saddle of the lowest route found on which the defect advances without end, over the lowest form that has the same atoms, which needn't lie on that route. How much it carries depends on its number too, so the activation energy adds its formation energy, with atoms taken from or given to the bulk. That is an effective energy at 300 °C, with the chemical potentials that the bulk's single defects set at the exact composition. δD is its number per area in equilibrium, with its vibrations' entropy, times its diffusion coefficient and an atom's volume, on a terrace with no steps or thermal expansion. Neither δD nor the activation energy is given where it forms for under 0.15 eV in this slab, since a face with so cheap a defect wouldn't stay as it was cut. Rates are from classical harmonic transition-state theory, with the forms in equilibrium with each other, and are poor for barriers under about 0.15 eV. All methods use r²SCAN's vibrations of all the free atoms, in which any mode under 0.7 THz counts as that, but for a saddle's unstable one. Diffusion is that of a walk on the listed hops. A hop with no prefactor of its own takes that of r²SCAN's limiting one, and a form with no vibrations of its own takes the entropy of r²SCAN's lowest. The walk's count of parallel paths can be threefold off. The temperatures stand for a working chip, an accelerated test and the hottest step in making its wiring, at zero pressure. The current's force isn't calculated here. Lengths are in Å, volumes in Å³, charges in e and moments in μB. Bader charges are rough, and are left out where the program found their basins unstable.", "search": {"about": "The potential tried the extra atom's hops, alone and in exchange with a neighbour. The defect could have at most two further misplaced atoms or empty sites, within about 5 Å, and no deeper than 1.6 Å. That width left out its displaced neighbours. It sought no saddle over 7 eV. r²SCAN screened the likely hops by single points, and refined the lowest routes by climbing-image elastic bands.", "on the potential": {"forms": 3, "elastic bands": 19}, "in r²SCAN": {"single points": 7, "relaxations": 3, "elastic bands": 5}}, "effective formation energy of its lowest form, eV": {"PBEsol": -0.3}, "supercell": [[8.6662, -12.0013, 0.0], [8.6662, 12.0013, 0.0], [0.0, 0.0, 25.0]], "top layers of the clean face, in r²SCAN": {"Al": {}}, "forms, with energies over each method's lowest": [{"form": 1, "energy, eV": {"r²SCAN": 0.0, "PBEsol": 0.0, "RPBE": 0.0}, "in r²SCAN": {"parts": [{"part": "Ca adatom", "height over the top": 0.82, "straight beneath": "Al, 6.7 down", "neighbours": {"Al": "2 at 3.08, 1 at 3.23, 2 at 3.25, 2 at 3.37, 1 at 3.48, 1 at 3.89"}}], "structure": {"elements, in order": "Al40Ca8Al56Ca9", "positions": [[10.8328, -6.2631, 6.5], [2.1666, 1.1597, 7.0506], [10.8328, -8.4675, 7.9698], [4.3331, 4.9559, 8.5204], [10.8328, -7.8276, 10.5408], [6.4997, 5.7382, 6.5], [6.4997, 1.1597, 7.0506], [6.4997, 3.5338, 7.9698], [8.6662, 4.9559, 8.5204], [6.4997, 4.1737, 10.5408], [8.6662, 11.7389, 6.5], [8.6662, 7.1604, 7.0506], [8.6662, 9.5345, 7.9698], [2.1666, -1.0448, 8.5204], [8.6662, 10.1744, 10.5408], [8.6662, -0.2625, 6.5], [8.6662, -4.841, 7.0506], [8.6662, -2.4669, 7.9698], [10.8328, -1.0448, 8.5204], [8.6662, -1.827, 10.5408], [10.8328, 5.7382, 6.5], [10.8328, 1.1597, 7.0506], [10.8328, 3.5338, 7.9698], [12.9993, 4.9559, 8.5204], [10.8328, 4.1737, 10.5408], [4.3331, -0.2625, 6.5], [4.3331, -4.841, 7.0506], [4.3331, -2.4669, 7.9698], [6.4997, -1.0448, 8.5204], [4.3331, -1.827, 10.5408], [12.9993, -0.2625, 6.5], [12.9993, -4.841, 7.0506], [12.9993, -2.4669, 7.9698], [15.1659, -1.0448, 8.5204], [12.9993, -1.827, 10.5408], [6.4997, -6.2631, 6.5], [15.1659, 1.1597, 7.0506], [6.4997, -8.4675, 7.9698], [8.6662, -7.0454, 8.5204], [6.4997, -7.8276, 10.5408], [4.3331, 1.5645, 9.5306], [8.6662, 1.5645, 9.5306], [10.8328, 7.5652, 9.5306], [10.8328, -4.4362, 9.5306], [12.9993, 1.5645, 9.5306], [6.4997, -4.4362, 9.5306], [6.4997, 7.5652, 9.5306], [8.6662, -10.4368, 9.5306], [4.3381, 5.6336, 11.1174], [2.1665, 1.9997, 12.0095], [4.344, 3.4378, 12.6018], [2.1662, 2.7455, 14.5162], [4.4314, 4.2035, 15.1959], [2.1676, 0.6874, 16.196], [4.3616, 1.9964, 16.4962], [8.673, 5.6222, 11.1292], [6.5207, 2.0025, 12.0332], [8.6808, 3.4593, 12.6969], [6.5537, 2.6803, 14.5925], [8.6917, 4.2015, 15.3329], [6.4931, 0.584, 16.2491], [8.6768, 1.9227, 16.4553], [2.1665, -0.402, 11.1413], [8.6826, 8.0215, 12.0477], [2.1667, -2.5242, 12.7507], [8.6822, 8.7235, 14.6196], [2.1665, -1.7423, 15.3981], [8.6939, 6.5752, 16.2231], [10.8333, 7.9648, 16.4689], [10.8328, -0.3984, 11.1462], [8.6599, -3.9799, 12.0484], [10.833, -2.5548, 12.7353], [8.6632, -3.302, 14.6271], [10.8329, -1.8543, 15.4039], [8.6117, -5.463, 16.1964], [10.8333, -4.1947, 16.4447], [12.9927, 5.6222, 11.1293], [10.8329, 2.0013, 12.0379], [12.9852, 3.4593, 12.6968], [10.8331, 2.6787, 14.6091], [12.9749, 4.2013, 15.333], [10.8329, 0.5476, 16.2432], [12.9889, 1.9229, 16.4561], [6.5016, -0.3945, 11.1377], [4.3169, -3.9796, 12.0475], [6.486, -2.5477, 12.7198], [4.3169, -3.278, 14.6196], [6.4901, -1.7941, 15.3555], [4.3065, -5.4264, 16.2231], [6.4622, -4.0756, 16.4659], [15.164, -0.3947, 11.138], [13.0063, -3.9801, 12.0482], [15.18, -2.5479, 12.72], [13.0025, -3.3016, 14.6267], [15.1756, -1.7933, 15.3554], [13.0549, -5.4627, 16.1953], [6.5377, 7.9261, 16.4649], [8.6613, -6.3675, 11.1175], [15.1456, 2.0025, 12.0331], [8.6558, -8.5629, 12.6023], [15.1123, 2.6797, 14.5926], [8.5672, -7.7984, 15.1969], [15.1722, 0.5842, 16.2506], [8.6392, -10.0059, 16.4959], [8.6571, -11.9271, 13.6302], [4.3424, 0.0742, 13.6301], [6.5396, 6.056, 13.5735], [6.4603, -5.9448, 13.5737], [8.6749, 0.0195, 13.6204], [10.8331, 6.0508, 13.6068], [10.8339, -5.9635, 13.5468], [12.9905, 0.0198, 13.6204], [2.1676, 4.4254, 17.2744]]}}}, {"form": 2, "energy, eV": {"r²SCAN": 0.5, "PBEsol": 0.04, "RPBE": 0.41}, "in r²SCAN": {"parts": [{"part": "Al vacancy", "site's depth under the top": 0.0}, {"part": "Al adatom", "height over the top": 0.34, "straight beneath": "Al, 6.3 down", "neighbours": {"Al": "2 at 2.67, 1 at 2.81, 1 at 2.84, 1 at 2.85, 2 at 3.25"}}, {"part": "Ca adatom", "height over the top": 0.85, "straight beneath": "Al, 6.8 down", "neighbours": {"Al": "1 at 3.03, 1 at 3.12, 1 at 3.15, 1 at 3.22, 2 at 3.30, 1 at 3.35, 1 at 3.62"}}], "the parts' distances from each other": [3.39, 3.45, 6.29], "other atoms far off any site, with that distance": [["Al", 0.89], ["Al", 0.71], ["Al", 0.68]], "its vibrations' entropy over form 1's, in k": 6.9, "its share of these defects at 300 °C": 0.07}}, {"form": 3, "energy, eV": {"r²SCAN": 1.31, "PBEsol": 1.15, "RPBE": 1.18}, "in r²SCAN": {"parts": [{"part": "Ca on Al's site", "site's depth under the top": 0.0}, {"part": "Al adatom", "height over the top": 0.12, "straight beneath": "no atom", "neighbours": {"Al": "2 at 2.71, 2 at 2.75, 1 at 2.99", "Ca": "1 at 3.27, 1 at 3.35"}}], "the parts' distances from each other, from an antisite's lattice site": [2.95], "other atoms far off any site, with that distance": [["Ca", 0.97]]}}], "hops, with energies likewise": [{"hop": 1, "from form": 1, "to form": 2, "moves": ["Al goes 3.45 Å, from Al's site to off the sites"], "saddle, eV": {"r²SCAN": 0.97, "PBEsol": 0.83, "RPBE": 0.87}}, {"hop": 2, "from form": 1, "to form": 1, "moves": ["Ca goes 4.33 Å"], "saddle, eV": {"r²SCAN": 1.45, "PBEsol": 1.44, "RPBE": 1.29}, "r²SCAN Vineyard prefactor from form 1, THz": 6.1}, {"hop": 3, "from form": 3, "to form": 2, "moves": ["Ca goes 3.13 Å"], "saddle, eV": {"r²SCAN": 1.43, "PBEsol": 1.16, "RPBE": 1.26}, "r²SCAN Vineyard prefactor from form 1, THz": 970.0}, {"hop": 4, "from form": 1, "to form": 1, "moves": ["Ca goes 6.38 Å"], "saddle, eV": {"r²SCAN": 2.09, "PBEsol": 2.01, "RPBE": 1.83}, "r²SCAN Vineyard prefactor from form 1, THz": 14.0, "note": "To within 0.15 Å, its saddle is also that of this hop in another orientation, and they share its rate in the diffusion."}], "directions": {"along [010]": {"the hops in one period of r²SCAN's route, each in some orientation and sense": [3, 1, 1, 3], "limiting hop": {"r²SCAN": 3, "PBEsol": 3, "RPBE": 3}, "migration barrier, eV": {"r²SCAN": 1.43, "PBEsol": 1.16, "RPBE": 1.26, "spread": "0.27 eV, or 21% of their mean size"}, "rates": {"r²SCAN unstable mode, i THz": 1.7, "r²SCAN Vineyard prefactor from form 1, in the fixed cell, THz": 970.0, "log10 of the passages over one such saddle each way, per second, over the number of defects in the lowest form": {"100 °C": {"r²SCAN": -4.3, "PBEsol": -0.7, "RPBE": -2.1, "spread": 3.6}, "300 °C": {"r²SCAN": 2.4, "PBEsol": 4.8, "RPBE": 3.9, "spread": 2.4}, "400 °C": {"r²SCAN": 4.3, "PBEsol": 6.3, "RPBE": 5.5, "spread": 2.0}}}, "log10 of the defect's own diffusion coefficient at 300 °C, in cm²/s": {"r²SCAN": -12.6, "PBEsol": -13.3, "RPBE": -11.3}, "limiting saddle, in r²SCAN": {"moving atoms": [{"element": "Ca", "off the straight line": 0.47, "neighbours": {"Al": "1 at 2.95, 1 at 3.01, 1 at 3.18, 1 at 3.46, 1 at 3.53"}}], "structure": {"elements, in order": "Al40Ca8Al56Ca9", "positions": [[10.8328, -6.2631, 6.5], [2.1666, 1.1597, 7.0506], [10.8328, -8.4675, 7.9698], [4.3331, 4.9559, 8.5204], [10.8328, -7.8276, 10.5408], [6.4997, 5.7382, 6.5], [6.4997, 1.1597, 7.0506], [6.4997, 3.5338, 7.9698], [8.6662, 4.9559, 8.5204], [6.4997, 4.1737, 10.5408], [8.6662, 11.7389, 6.5], [8.6662, 7.1604, 7.0506], [8.6662, 9.5345, 7.9698], [2.1666, -1.0448, 8.5204], [8.6662, 10.1744, 10.5408], [8.6662, -0.2625, 6.5], [8.6662, -4.841, 7.0506], [8.6662, -2.4669, 7.9698], [10.8328, -1.0448, 8.5204], [8.6662, -1.827, 10.5408], [10.8328, 5.7382, 6.5], [10.8328, 1.1597, 7.0506], [10.8328, 3.5338, 7.9698], [12.9993, 4.9559, 8.5204], [10.8328, 4.1737, 10.5408], [4.3331, -0.2625, 6.5], [4.3331, -4.841, 7.0506], [4.3331, -2.4669, 7.9698], [6.4997, -1.0448, 8.5204], [4.3331, -1.827, 10.5408], [12.9993, -0.2625, 6.5], [12.9993, -4.841, 7.0506], [12.9993, -2.4669, 7.9698], [15.1659, -1.0448, 8.5204], [12.9993, -1.827, 10.5408], [6.4997, -6.2631, 6.5], [15.1659, 1.1597, 7.0506], [6.4997, -8.4675, 7.9698], [8.6662, -7.0454, 8.5204], [6.4997, -7.8276, 10.5408], [4.3331, 1.5645, 9.5306], [8.6662, 1.5645, 9.5306], [10.8328, 7.5652, 9.5306], [10.8328, -4.4362, 9.5306], [12.9993, 1.5645, 9.5306], [6.4997, -4.4362, 9.5306], [6.4997, 7.5652, 9.5306], [8.6662, -10.4368, 9.5306], [4.3348, 5.6417, 11.0992], [2.116, 2.0065, 12.02], [4.3362, 3.4128, 12.5065], [2.1185, 2.6877, 14.5566], [4.4368, 3.9873, 15.0931], [2.0674, 0.4316, 16.0041], [8.6712, 5.5965, 11.1374], [6.5625, 2.0123, 12.0261], [8.7164, 3.4794, 12.7617], [6.6738, 2.6987, 14.5774], [8.7676, 4.2076, 15.4603], [6.076, 0.8176, 16.4365], [8.5341, 1.8332, 16.4812], [2.1541, -0.3672, 11.1016], [8.6346, 7.9934, 12.0169], [2.1763, -2.612, 12.46], [8.5258, 8.6403, 14.5798], [2.0149, -1.8627, 14.9724], [8.8134, 6.6507, 16.3408], [11.0136, 8.1245, 16.5833], [10.8331, -0.3924, 11.1466], [8.6476, -3.9681, 12.0715], [10.8331, -2.556, 12.7364], [8.6649, -3.2625, 14.6523], [10.8675, -1.8511, 15.3871], [8.6737, -5.4012, 16.2545], [10.9258, -4.1944, 16.4403], [13.0058, 5.5995, 11.1459], [10.8443, 2.0112, 12.0484], [12.9936, 3.4717, 12.7508], [10.8564, 2.7065, 14.625], [12.9989, 4.2204, 15.38], [10.7791, 0.563, 16.2301], [12.9688, 1.9173, 16.4791], [6.512, -0.3864, 11.1335], [4.3885, -4.001, 12.0289], [6.4983, -2.507, 12.7436], [4.3651, -3.2449, 14.5689], [6.4704, -1.6127, 15.3954], [4.3888, -5.3703, 16.1889], [6.5216, -3.9706, 16.4464], [15.1567, -0.3839, 11.1379], [12.9962, -3.995, 12.0521], [15.1448, -2.5499, 12.7178], [12.9895, -3.4054, 14.6504], [15.0808, -1.8533, 15.3789], [13.0421, -5.6802, 16.2263], [6.4989, 7.7999, 16.4325], [8.6562, -6.3863, 11.1579], [15.1535, 2.0201, 12.0617], [8.6475, -8.5346, 12.7428], [15.1492, 2.7049, 14.6437], [8.6599, -7.8313, 15.4322], [15.1568, 0.5526, 16.2461], [8.6895, -10.1227, 16.5948], [4.0603, -1.2776, 16.6473], [8.566, -11.962, 13.5809], [4.3355, 0.1539, 13.5388], [6.526, 5.9923, 13.5764], [6.5185, -5.9703, 13.6391], [8.6843, 0.0327, 13.6218], [10.845, 6.1082, 13.6415], [10.8458, -5.9991, 13.5817], [12.989, 0.0254, 13.6165], [3.2665, 2.6563, 17.5229]]}}}, "across [010]": {"the hops in one period of r²SCAN's route, each in some orientation and sense": [4], "limiting hop": {"r²SCAN": 4, "PBEsol": 4, "RPBE": 4}, "migration barrier, eV": {"r²SCAN": 2.09, "PBEsol": 2.01, "RPBE": 1.83, "spread": "0.26 eV, or 13% of their mean size"}, "rates": {"r²SCAN unstable mode, i THz": 1.4, "r²SCAN Vineyard prefactor from form 1, in the fixed cell, THz": 14.0, "log10 of the passages over one such saddle each way, per second, over the number of defects in the lowest form": {"100 °C": {"r²SCAN": -15.1, "PBEsol": -14.0, "RPBE": -11.6, "spread": 3.5}, "300 °C": {"r²SCAN": -5.2, "PBEsol": -4.5, "RPBE": -3.0, "spread": 2.2}, "400 °C": {"r²SCAN": -2.5, "PBEsol": -1.9, "RPBE": -0.6, "spread": 1.9}}}, "log10 of the defect's own diffusion coefficient at 300 °C, in cm²/s": {"r²SCAN": -19.7, "PBEsol": -22.0, "RPBE": -17.6}, "doubts": ["Some of these results are doubtful; see the notes after them."], "limiting saddle, in r²SCAN": {"moving atoms": [{"element": "Ca", "off the straight line": 1.59, "neighbours": {"Al": "1 at 2.80, 2 at 3.23"}}], "structure": {"elements, in order": "Al40Ca8Al56Ca9", "positions": [[10.8328, -6.2631, 6.5], [2.1666, 1.1597, 7.0506], [10.8328, -8.4675, 7.9698], [4.3331, 4.9559, 8.5204], [10.8328, -7.8276, 10.5408], [6.4997, 5.7382, 6.5], [6.4997, 1.1597, 7.0506], [6.4997, 3.5338, 7.9698], [8.6662, 4.9559, 8.5204], [6.4997, 4.1737, 10.5408], [8.6662, 11.7389, 6.5], [8.6662, 7.1604, 7.0506], [8.6662, 9.5345, 7.9698], [2.1666, -1.0448, 8.5204], [8.6662, 10.1744, 10.5408], [8.6662, -0.2625, 6.5], [8.6662, -4.841, 7.0506], [8.6662, -2.4669, 7.9698], [10.8328, -1.0448, 8.5204], [8.6662, -1.827, 10.5408], [10.8328, 5.7382, 6.5], [10.8328, 1.1597, 7.0506], [10.8328, 3.5338, 7.9698], [12.9993, 4.9559, 8.5204], [10.8328, 4.1737, 10.5408], [4.3331, -0.2625, 6.5], [4.3331, -4.841, 7.0506], [4.3331, -2.4669, 7.9698], [6.4997, -1.0448, 8.5204], [4.3331, -1.827, 10.5408], [12.9993, -0.2625, 6.5], [12.9993, -4.841, 7.0506], [12.9993, -2.4669, 7.9698], [15.1659, -1.0448, 8.5204], [12.9993, -1.827, 10.5408], [6.4997, -6.2631, 6.5], [15.1659, 1.1597, 7.0506], [6.4997, -8.4675, 7.9698], [8.6662, -7.0454, 8.5204], [6.4997, -7.8276, 10.5408], [4.3331, 1.5645, 9.5306], [8.6662, 1.5645, 9.5306], [10.8328, 7.5652, 9.5306], [10.8328, -4.4362, 9.5306], [12.9993, 1.5645, 9.5306], [6.4997, -4.4362, 9.5306], [6.4997, 7.5652, 9.5306], [8.6662, -10.4368, 9.5306], [4.3537, 5.6182, 11.1169], [2.1666, 2.0283, 12.049], [4.3557, 3.455, 12.6976], [2.1666, 2.7202, 14.6226], [4.3272, 4.2461, 15.3283], [2.1665, 0.5957, 16.2372], [4.3184, 1.9714, 16.4509], [8.668, 5.6162, 11.1324], [6.5088, 2.0167, 12.0423], [8.6706, 3.4618, 12.7081], [6.4946, 2.7331, 14.6098], [8.6651, 4.2249, 15.3352], [6.4778, 0.6164, 16.2336], [8.64, 1.9601, 16.4704], [2.1666, -0.3761, 11.1328], [8.6764, 8.013, 12.0378], [2.1665, -2.5318, 12.7087], [8.6831, 8.7243, 14.5959], [2.1666, -1.7746, 15.3439], [8.6585, 6.5982, 16.2253], [10.8328, 7.9451, 16.4603], [10.8328, -0.4094, 11.1694], [8.6574, -3.9857, 12.0359], [10.8328, -2.5922, 12.7975], [8.5637, -3.217, 14.5753], [10.8327, -1.6947, 15.4115], [8.6665, -5.3858, 16.2722], [10.8329, -4.1598, 15.6326], [12.9975, 5.6162, 11.1325], [10.8328, 2.0082, 12.0438], [12.9949, 3.4618, 12.7082], [10.8328, 2.7134, 14.6167], [13.0005, 4.225, 15.3354], [10.8327, 0.6469, 16.3241], [13.0255, 1.9602, 16.4704], [6.5, -0.3794, 11.132], [4.3229, -3.9883, 12.0378], [6.4782, -2.5379, 12.6923], [4.3161, -3.2771, 14.5958], [6.4324, -1.7449, 15.3377], [4.3409, -5.403, 16.2253], [6.4819, -4.0233, 16.4516], [15.1656, -0.3794, 11.132], [13.0082, -3.9857, 12.0359], [15.1874, -2.5379, 12.6924], [13.1019, -3.2171, 14.5753], [15.233, -1.745, 15.3378], [12.9989, -5.3857, 16.2727], [6.5175, 7.9779, 16.4517], [8.6456, -6.3831, 11.1169], [15.1567, 2.0167, 12.0423], [8.6436, -8.5464, 12.6975], [15.1708, 2.733, 14.6097], [8.672, -7.7555, 15.3283], [15.1875, 0.6164, 16.2336], [8.6808, -10.03, 16.451], [8.6769, -11.9318, 13.6015], [4.3223, 0.0696, 13.6015], [6.5115, 6.0544, 13.6089], [6.4877, -5.947, 13.6089], [8.6557, 0.0754, 13.6161], [10.8327, 6.0522, 13.6078], [10.8328, -6.1462, 13.3958], [13.0098, 0.0754, 13.6162], [2.1657, 7.669, 18.425]]}}, "notes_on_the_results": {"doubts": ["Hop 4's Vineyard prefactor from form 2 is 0.014 THz, about a hundredfold or more from our hops' median. We haven't tested whether the harmonic approximation holds there, so the rates or diffusion that rest on it, in PBEsol, may be far off."]}}}, "for reference, copper's adatom on (111), calculated alike": {"migration barrier, eV": {"r²SCAN": 0.05, "PBEsol": 0.05, "RPBE": 0.05}, "activation energy, with its formation, eV": {"r²SCAN": 0.94, "PBEsol": 0.99, "RPBE": 0.75}}, "doubts": ["Some of these results are doubtful; see the notes after them."], "notes_on_the_results": {"doubts": ["In r²SCAN the Al adatom on (101) forms for under 0.15 eV, so in equilibrium this face wouldn't stay as it was cut.", "In r²SCAN the Ca adatom on (101) forms for under 0.15 eV, so in equilibrium this face wouldn't stay as it was cut."]}, "run_times": ["r²SCAN relaxation of the crystal, and its stresses in each functional, in the DFT code (5 atoms): 65 s on 16 vCPUs (AMD EPYC).", "r²SCAN relaxation of the clean face in the DFT code (14 atoms): 12 s on 16 vCPUs (Intel Xeon).", "r²SCAN relaxation, 4 runs (70 to 71 atoms): 18 to 50 s each on 16 vCPUs (AMD EPYC, Intel Xeon).", "r²SCAN single point, with a search for lower electronic states, in the DFT code, 7 runs (70 to 71 atoms): 100 to 1,328 s each on 16 vCPUs (AMD EPYC, Intel Xeon).", "PBEsol single point, with a search for lower electronic states, in the DFT code, 9 runs (70 to 113 atoms): 14 to 32 s each on one H100.", "RPBE single point, with a search for lower electronic states, in the DFT code, 9 runs (70 to 113 atoms): 14 to 30 s each on one H100.", "r²SCAN vibrations in the DFT code, 2 runs (70 to 112 atoms): 19 to 35 s each on one H100.", "search for forms and paths on a learned potential, 3 runs (71 to 113 atoms): 433 to 1,149 s each on 16 vCPUs (AMD EPYC, Intel Xeon).", "r²SCAN single points on proposed structures in the DFT code, 2 runs (71 atoms): 100 to 123 s each on 16 vCPUs (Intel Xeon).", "r²SCAN climbing-image elastic band in the DFT code, 4 runs (71 atoms): 111 to 464 s each on 16 vCPUs (AMD EPYC, Intel Xeon).", "PBEsol single point, with a search for lower electronic states, in the DFT code, 6 runs (71 atoms): 62 to 179 s each on 16 vCPUs (AMD EPYC, Intel Xeon).", "RPBE single point, with a search for lower electronic states, in the DFT code, 6 runs (71 atoms): 54 to 221 s each on 16 vCPUs (AMD EPYC, Intel Xeon).", "r²SCAN vibrations, for some of the atoms, in the DFT code, 16 runs (71 to 113 atoms): 32 to 87 s each on one H100.", "r²SCAN vibrations, for some of the atoms, in the DFT code, 2 runs (71 atoms): 879 to 973 s each on 16 vCPUs (Intel Xeon).", "r²SCAN single points on proposed structures in the DFT code, 7 runs (71 to 113 atoms): 7 to 18 s each on one H100.", "r²SCAN relaxation, 9 runs (71 to 113 atoms): 8 to 26 s each on one H100.", "r²SCAN climbing-image elastic band in the DFT code, 14 runs (71 to 113 atoms): 16 to 52 s each on one H100.", "r²SCAN single point, with a search for lower electronic states, in the DFT code, 8 runs (112 to 113 atoms): 19 to 27 s each on one H100."]}